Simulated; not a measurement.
{"formula": "Cu3GeCl2F6", "space_group": "C2/m", "property": "orbital make-up of the electronic states", "method": {"name": "r²SCAN+U (U = 3 eV on Cu), with Löwdin's projections of the states", "program": "our DFT code", "known_error": "In our tests on eleven compounds of Cr to Ni, VASP's U, which acts on other orbitals than our DFT code's, gave the d states 1 to 9 points more of the valence edge, in one made the lowest empty state another band's, and moved the d states' centre up by up to 0.4 eV and the anion's p down by up to 0.6 in the five where those were compared, while another choice of orbitals often changes a share by 10 to 60% of itself."}, "notes": ["Our DFT code projects the states on free atoms' orbitals, made orthogonal by Löwdin's method, and our own script averages over energy, so counts and shares are approximate.", "A shell's centre is the mean energy of the middle 80% of its filled states, over all its element's atoms, and its marks are the means around their 10% and 90% points. Its count includes its share of the bonds, so a formally empty shell has one too.", "What a shell has below the lowest energy that is counted, as in the 2s bands of N, O and F, is left out, so its count can be short.", "Energies are from the Fermi level, and states are counted down to −12 eV, or −17 for Ge 4s. A shell may have gaps between its marks, so its centre is a mean and needn't be a level. Weight in a distant band can pull a mark far out, and the centre too.", "The U lowers the filled states of the shell that it acts on and raises the empty ones, so these figures depend on its size.", "Densities of states are of both spins, and are converged to about 5%, except beside narrow peaks and in dips. Those at the Fermi level are averaged over about 0.1 eV, so beside a steep edge they take in its tail.", "The rest of the states lies in shells that aren't named, such as most elements' outer s, or in no orbital, as between the atoms. Most metals' empty p shells aren't projected on, so their neighbours' counts and shares take in part of that weight.", "The remaining notes are on the crystal's structure and ground state.", "r²SCAN+U can choose the wrong magnetic order, or give one to a crystal that really has none."], "caution": "The crystal's structure or ground state is in some doubt; see the notes after the results.", "structure": {"cell": {"a": 12.076, "b": 5.996, "c": 4.631, "beta": 92.21}, "sites": [["Cu", "2a", 0, 0, 0], ["Cu", "4f", 0.25, 0.25, 0.5], ["Ge", "2d", 0, 0.5, 0.5], ["Cl", "4i", 0.1806, 0, 0.1837], ["F", "4i", 0.3732, 0, 0.6929], ["F", "8j", 0.0578, 0.2831, 0.7327]], "relaxed_in": "r²SCAN+U (U = 3 eV on Cu)", "starting_structure": "a calculated one from the Alexandria database"}, "values": {"filled_shells": {"Cu 3d": {"electrons_per_atom": 9.7, "centre_eV": -2.2, "lower_mark_eV": -4.4, "upper_mark_eV": -1.0}, "Ge 4s": {"electrons_per_atom": 0.5, "centre_eV": -9.89, "lower_mark_eV": -10.0, "upper_mark_eV": -9.1}, "Ge 4p": {"electrons_per_atom": 0.7, "centre_eV": -7.14, "lower_mark_eV": -7.4, "upper_mark_eV": -5.1}, "Cl 3p": {"electrons_per_atom": 5.5, "centre_eV": -3.9, "lower_mark_eV": -5.9, "upper_mark_eV": -1.3}, "F 2p": {"electrons_per_atom": 5.6, "centre_eV": -5.15, "lower_mark_eV": -7.5, "upper_mark_eV": -3.5}}, "states_at_the_fermi_level_per_eV_per_atom": 0.2, "mean_states_per_eV_per_atom_in_ranges_from_the_fermi_level": {"−1.5 to 0 eV": 0.49, "−0.3 to 0 eV": 0.4, "0 to 0.3 eV": 0.24, "0 to 1.5 eV": 0.056}, "shares_at_the_fermi_level_percent": {"Cu 3d": 71, "Cl 3p": 18, "F 2p": 6, "the rest": 4}, "states_at_the_fermi_level_per_eV_per_atom_of_its_element": {"Cu 3d": 0.57, "Ge 4s": 0.002, "Ge 4p": 0.003, "Cl 3p": 0.22, "F 2p": 0.026}}, "ground_state": {"method": "r²SCAN+U", "program": "our DFT code", "energy_above_hull_meV_per_atom": 67, "magnetic_order": "ferromagnetic"}, "repeats": [{"of": "the analysis of the shells", "report": ["Our own script projected VASP's r²SCAN+U states of our DFT code's structure on free atoms' orbitals, made orthogonal by Löwdin's method, so counts and shares are approximate.", "VASP can't search for the lowest filling of the d orbitals, so it was started from the one that our DFT code found, and kept that.", "Filled states per atom, of the shells that this analysis covers, with their centre, and in brackets their mean energies around the 10% and the 90% mark: Cu 3d, 9.6 electrons at −2.01 eV (−4.26 to −0.92); Ge 4s, 0.5 electrons at −10.28 eV (−10.35 to −9.43); Ge 4p, 0.7 electrons at −7.51 eV (−7.79 to −5.58); Cl 3p, 5.5 electrons at −4.28 eV (−6.19 to −1.76); F 2p, 5.6 electrons at −5.53 eV (−7.90 to −3.99).", "Energies are from the Fermi level, and states are counted down to −12 eV, or −17 for Ge 4s. A shell may have gaps between its marks, and a little weight in a distant band can pull either one far out.", "VASP's U acts on other orbitals than our DFT code's. In our tests on eleven crystals it gave the metal's d states 1 to 9 percentage points more of the valence edge, and in one the lowest empty state was another band's. It put the d states' centre up to 0.4 eV higher in the five where that was compared, and in two of those the anion's p centre 0.3 to 0.6 eV lower."]}, {"of": "the analysis of the Fermi level", "report": ["Our own script projected VASP's r²SCAN+U states of our DFT code's structure on free atoms' orbitals, made orthogonal by Löwdin's method, so counts and shares are approximate.", "VASP can't search for the lowest filling of the d orbitals, so it was started from the one that our DFT code found, and kept that.", "States at the Fermi level, per eV and per atom of each element: Cu 3d 0.554, Ge 4s 0.003, Ge 4p 0.003, Cl 3p 0.156 and F 2p 0.019. So the states there are 76% Cu 3d, 14% Cl 3p, 5% F 2p and 4% in other orbitals.", "All the states, of both spins, per eV and atom: 0.182 at the Fermi level. Below it they average 0.450 over 0.3 eV and 0.667 over 1.5 eV, and above it 0.235 and 0.056.", "Within 1.5 eV of the Fermi level, and averaged over about 0.1 eV, that density is highest (2.26) at −1.45 eV, and stays above half of that from −1.83 to −1.23 eV, which reaches beyond those 1.5 eV. It is lowest (0.000) at the upper end of that range.", "VASP's U acts on other orbitals than our DFT code's. In our tests on eleven crystals it gave the metal's d states 1 to 9 percentage points more of the valence edge, and in one the lowest empty state was another band's. It put the d states' centre up to 0.4 eV higher in the five where that was compared, and in two of those the anion's p centre 0.3 to 0.6 eV lower."]}], "notes_on_the_results": {"notes": ["Within 1.5 eV of the Fermi level the density of states, per eV and atom and averaged over about 0.1 eV, is highest (1.74) at the lower end of that range. Within 1.5 eV of the Fermi level it is lowest (0.000) at the upper end of that range.", "The remaining notes are on the crystal's structure and ground state.", "The electrons with a U may settle in several states, and this is the lowest that a search found in this cell.", "The crystal comes out as a metal with its U, which suits insulators: a U favours moments, and an order of charges or orbitals that would open a gap can be missed."]}, "run_times": {"this_property": ["Our DFT code, r²SCAN+U single point with density of states (12 atoms, 392 k-points, 2,016-point k-mesh for the density of states, spin-polarised): 2.6 min on 16 vCPUs (Intel Xeon)."]}}